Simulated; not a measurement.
{"formula": "Na2W2O7", "space_group": "Cmce", "property": "the electronic and static permittivities, Born charges and optical vibrations at Γ", "method": {"name": "the dielectric response, starting from the crystal as relaxed in RPBE", "program": "our DFT code", "run_in": "RPBE", "as_run": ["Our DFT code calculated the response to a field and the vibrations at Γ by perturbation theory in RPBE, for the relaxed crystal."], "by_quantity": ["birefringence: RPBE, of the electrons alone, at long wavelengths; in size", "refractive index: RPBE, of the electrons alone, at long wavelengths"], "in_general": "Perturbation theory gives the electronic permittivity and, except in most magnets, the Born charges. Where it can't take the ground state's functional, another stands in. Harmonic vibrations give the ions' part. Against measurements, r²SCAN's electronic permittivity was typically 5% off (HSE06's 2%), at worst 31% high or 66% low, and the top frequency 3%. Across 120 crystals, r²SCAN's static permittivity was typically 4% off below 20, and 21% above. Our DFT code gives the electrons' response and force constants. A repeat uses VASP. Our own scripts take slopes where runs give only forces or Berry phases, impose symmetry and sum rules, find the modes, and apply Gonze and Lee's formulas."}, "notes": ["Our DFT code calculated the response to a field and the vibrations at Γ by perturbation theory in RPBE, for the relaxed crystal."], "structure": {"cell": {"a": 7.339, "b": 12.414, "c": 15.403}, "sites": [["Na", "8d", 0.2465, 0, 0], ["Na", "8f", 0, 0.1706, 0.3484], ["W", "8e", 0.25, 0.4126, 0.25], ["W", "8f", 0, 0.2453, 0.587], ["O", "8f", 0, 0.1279, 0.0343], ["O", "8f", 0, 0.1245, 0.7785], ["O", "8f", 0, 0.1422, 0.5055], ["O", "16g", 0.2062, 0.0018, 0.3359], ["O", "16g", 0.2013, 0.2313, 0.655]], "relaxed_in": "RPBE", "starting_structure": "a measured one from the Crystallography Open Database"}, "values": {"electronic_permittivity": 3.04, "static_permittivity": 10.1, "refractive_index": 1.744, "birefringence": 0.227, "lowest_optical_vibration_at_Γ_in_cm⁻¹": 33, "highest_vibration_at_Γ_without_the_longitudinal_shift_in_cm⁻¹": 937, "highest_vibration_at_Γ_with_the_longitudinal_shift_in_cm⁻¹": 940}, "notes_on_the_results": {"notes": ["Electronic permittivity ε∞, with the ions held: 3.49 along a, 2.69 along b and 2.95 along c, with a mean of 3.04. Well below the gap and above the vibrations, the mean gives a refractive index of 1.744, and the birefringence is 0.227.", "Born charges in e, as means over directions, with their range over an element's sites: Na +1.28 to +1.31, W +3.36 to +5.52, O −2.62 to −1.37.", "Static permittivity, with the ions free and the cell held: 14.2 along a, 7.10 along b and 9.19 along c, with a mean of 10.1. Of the 7.11 that the ions add to the mean, 1.12 comes from the vibration at 137 cm⁻¹ (kinetic energy 57% Na, 28% O and 15% W), 1.04 from that at 127 cm⁻¹ (71% Na, 18% O and 11% W) and 1.00 from that at 247 cm⁻¹ (88% O and 11% W). The lowest vibration that adds 0.1 or more is at 72 cm⁻¹ (70% W and 23% O), and adds 0.28. The polar vibrations' mean frequency, weighted by what each adds and taken over inverse squares, is 143 cm⁻¹. That leaves out those under 72 cm⁻¹, which together add only 0.05.", "Optical vibrations at Γ, without the longitudinal shift, run from 33 to 937 cm⁻¹, and number 129. The lowest one's kinetic energy is 76% W and 20% O, and the highest one's 97% O. With the field that a long polar wave brings, the highest frequency in any direction is 940 cm⁻¹."]}, "run_times": {"this_calculation": ["Our DFT code, RPBE DFPT Γ-point phonons, permittivity and Born charges with their ground state (44 atoms, 18 k-points, 18-point k-mesh for the density and further k-points of its own for the field's response): 2.2 min on 16 vCPUs (AMD EPYC)."]}}